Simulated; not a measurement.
{"material": "CrCo₂Ga on 3C-SiC(110)", "family": "contacts to silicon carbide", "design": {"semiconductor": "3C-SiC", "face": "(110)", "contact": "CrCo2Ga"}, "method": "Our DFT code. The contact is strained by up to 7% to fit the semiconductor's face, in up to eight orientations. For each, the learned potential PET-MAD searches where the two crystals end and how their outer atoms lie. Cells are ranked by its interface energy plus its energy for straining 1 nm of the contact. The lowest four, of those within 0.4 J/m² of the lowest, are relaxed in r²SCAN with PAW at 480 eV. Each alternates semiconductor and contact, with no vacuum and two interfaces, which are searched separately. Unless the face is polar, its barrier is the mean of the two. The electrostatic potential in the semiconductor's middle places the bulk's HSE06 band edges against r²SCAN's Fermi level, and the result is the mean over the cells. A cell's k-mesh is shifted to leave out the zone's centre and its other high-symmetry points, so that r²SCAN's narrow gap holds the Fermi level back less. VASP supplied the edges' small steps from the k-mesh to the true extrema, and the valence edge's rise by spin–orbit coupling.", "check_against_measurements": {"summary": "This method failed its comparison with measurements on such contacts. Against 8 published barriers of cleanly laid or reacted contacts on bare 6H-SiC, it was 0.39 eV off (root mean square), and 0.18 eV too high on average. Seven more, on oxygen-covered 3C-SiC, were 0.71 eV too low. Over all 15, the difference between two contacts was 0.51 eV off, which is worse than the 0.41 eV of predicting none, and had the right sign in only 12 of 23 pairs that differ by 0.2 eV or more. Most compounds, and interface energies, are unchecked. The calculated gaps are 0.11 to 0.14 eV under the measured ones in Hara's thesis (Kyoto University). So these values are this method's, and aren't known to be a real contact's.", "properties": {}}, "no_result": "1 of its 1 cells gave no result, as their electrons didn't reach self-consistency, their distances or energies were impossible, or their runs were lost.", "run_times": ["structure search with the learned potential PET-MAD (139 atoms): 664 s on 16 vCPUs (AMD EPYC)."]}